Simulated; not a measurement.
{"formula": "Li2SnS3", "space_group": "C2/c", "property": "band gap", "method": {"name": "HSE06, without phonons or spin–orbit coupling, but for the values that name the coupling", "program": "dft", "known_error": "In our tests on 150 semiconductors to which it gave 1 to 4 eV, HSE06 missed the measured gap by 0.3 eV on average, and was up to about 1 eV too narrow in ionic ones."}, "notes": ["HSE06's band edges were sought on its k-mesh, at points where the ground state's bands lie at or near their edges, and where its own levels pointed to a narrower gap. So a place that symmetry doesn't fix is usually taken from those bands, and is only rough.", "The change that spin–orbit coupling makes to the gap is from HSE06 made self-consistent with it.", "Coordinates of k are in the reciprocal axes of the conventional cell.", "The remaining notes are on the crystal's structure and ground state.", "The crystal lies 8 meV per atom above another structure of this formula, one built by analogy with a form of Li₂SnSe₃, in space group Cc.", "A real form can lie above another if it is made at high pressure or temperature. DFT can also misrank two forms, as r²SCAN puts rutile above anatase, and hcp Co above bcc."], "values": {"band_gap_eV": 2.32, "gap_type": "indirect", "valence_top_at": "near k = (0.14, 0.43, −0.3)", "conduction_bottom_at": "zone-boundary point k = (0, 1, 0)", "least_direct_gap_eV": 2.37, "least_direct_gap_at": "zone-boundary point k = (0, 1, 0)", "band_gap_with_spin_orbit_eV": 2.32, "least_direct_gap_with_spin_orbit_eV": 2.37}, "measured": ["Measured: band gap 2.38 eV (monoclinic).", "Measured: band gap 2.38 eV."], "structure": {"cell": {"a": 6.42, "b": 11.128, "c": 12.447, "beta": 99.88}, "sites": [["Li", "4c", 0.25, 0.25, 0], ["Li", "4e", 0, 0.5827, 0.25], ["Li", "8f", 0.2432, 0.0852, 0.5], ["Sn", "4e", 0, 0.2501, 0.25], ["Sn", "4e", 0, 0.9165, 0.25], ["S", "8f", 0.1119, 0.0828, 0.1306], ["S", "8f", 0.1346, 0.4079, 0.1287], ["S", "8f", 0.1351, 0.2424, 0.6305]], "relaxed_in": "r²SCAN", "starting_structure": "a measured one from the Crystallography Open Database"}, "ground_state": {"method": "r²SCAN", "program": "dft", "energy_above_hull_meV_per_atom": 8, "band_gap_eV": 1.81, "band_gap_with_spin_orbit_eV": 1.81, "magnetic_order": "none"}, "run_times": {"this_property": ["HSE06 single point with band energies, 2 runs (24 atoms): 22 s (12 k-points, bands at 1 k-point) and 55 s (24 k-points, bands at 8 k-points) on 16 vCPUs (AMD EPYC).", "HSE06+SOC single point with band energies (24 atoms, 12 k-points, bands at 1 k-point): 2.3 min on 32 vCPUs (AMD EPYC).", "Together these used 95 vCPU-minutes."]}}